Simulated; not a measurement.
{"formula": "LaCr(PO4)2", "space_group": "P-3", "property": "lattice thermal conductivity", "of": {"temperature_K": 600}, "method": {"name": "the phonons' Boltzmann equation with three-phonon, four-phonon and isotope scattering but none by spins, and wave-like tunnelling between branches, on forces from r²SCAN+U", "program": "The DFT code, phono3py 4.13 and FourPhonon 1.3, with our own scripts for the force constants", "known_error": "In our tests near 300 K, some in PBEsol, crystals that were too anharmonic for this method or had imaginary modes came out at 0.3 to 4 times the measured value."}, "notes": ["The crystal is taken as perfectly ordered, and any mixing of its elements on one kind of site, as in a solid solution, would usually lower the conductivity, and greatly if their masses differ widely.", "The forces are those of the ferromagnetic state that was calculated, at 0 K. Heat that the spins carry is left out, and so is their scattering of phonons. That scattering would lower the lattice's part, above all where the spins are disordered. In our test at 300 K, MnF₂, MnO and MnTe, and NiO and Fe₂O₃ with a U, came out at 0.7 to 1.4 times their measured conductivities, but Cr₂O₃ at 3.4 times.", "An element's sites are numbered in the order in which the structure lists them.", "Wavevectors q are in the reciprocal axes of the conventional cell.", "The remaining notes are on the crystal's structure and ground state.", "In our tests on oxides, the gap in r²SCAN with a U missed measured ones by 0.5 eV on average, and was about as often too wide as too narrow.", "r²SCAN+U can choose the wrong magnetic order, or give one to a crystal that really has none."], "caution": "Some of these results are doubtful; see the notes after them.", "structure": {"cell": {"a": 4.886, "c": 6.914}, "sites": [["La", "1a", 0, 0, 0], ["Cr", "1b", 0, 0, 0.5], ["P", "2d", "1/3", "2/3", 0.2526], ["O", "2d", "1/3", "2/3", 0.0306], ["O", "6g", 0.0743, 0.3374, 0.3174]], "relaxed_in": "r²SCAN+U (U = 1 eV on Cr)", "starting_structure": "a calculated one from the Alexandria database"}, "values": {"conductivity_W_per_m_K": null}, "ground_state": {"method": "r²SCAN+U", "program": "dft", "energy_above_hull_meV_per_atom": 21, "magnetic_order": "ferromagnetic", "kind_of_order_is_decided_in_this_method": false}, "notes_on_the_results": {"notes": ["The conductivity isn't settled, since at 600 K the calculated widths of its phonons are on average 9.5% of their frequencies, and we trust this perturbation theory only up to 8%. Without four-phonon scattering, whose calculated rates are unsure once they are so high, the mean width would be 5.2%. The fitted force constants give no imaginary phonon.", "The solution itself came to 1.59 W/(m K), as a mean over directions. That and the figures below may be far off, and count as no values. In our tests, crystals that were too anharmonic mostly came out at 0.4 to 0.9 times their measured conductivities, but CuI at 4 times. The force constants were fitted to the forces in 118 randomly displaced supercells, with Born charges found by perturbation theory with PBEsol+U, on the crystal as relaxed in that, with a U of 2.8 eV on Cr.", "By direction, the solution came to 1.73 W/(m K) in the plane of a and b, and 1.32 along c.", "The heat capacity is 3.00 MJ/(m³ K). In displacements as large as classical thermal motion's, the cubic forces are 19% of the harmonic ones. The strongest bonds set that figure, which says little of a loosely held atom. Over all the modes, most of which carry little heat, the phonons' widths are on average 9.5% of their frequencies, and would be 5.2% without four-phonon scattering. Four-phonon collisions make 29% of the scattering of those that carry the heat.", "Half of the heat is carried by phonons below 163 cm⁻¹, and nine tenths below 432, in a spectrum that reaches 1180 and whose widest gap runs from 648 to 997. Half is carried by free paths of over 0.83 nm, in modes that hold 7.0% of the heat capacity. Half is carried by phonons that are faster than 2.6 km/s, and half by those that live longer than 0.34 ps. These medians follow whichever modes still carry the heat, so more scattering can raise them.", "By frequency, in steps of 100 cm⁻¹ from zero, the shares of the heat are 37, 21, 16, 12, 6 and 3%, with 5% above 600. By branch, counted from the lowest at each wavevector, the first 6 carry 8, 18, 10, 4, 5 and 3%, and the other 30 together 51%.", "These are the 8 modes with the largest shares of the heat on this mesh of 847 wavevectors, each with its number of equivalent wavevectors, its frequency, speed and lifetime, and their joint share: branch 2 at q = (1/11, 0, 0), ×6, 28 cm⁻¹, 4.4 km/s, 7.7 ps, 6.5%; branch 1 at q = (1/11, 0, 0), ×6, 25 cm⁻¹, 3.3 km/s, 6.5 ps, 3.1%; branch 3 at q = (1/11, 0, 0), ×6, 38 cm⁻¹, 5.8 km/s, 2.2 ps, 3.0%; branch 2 at q = (1/11, 0, 1/7), ×6, 33 cm⁻¹, 3.5 km/s, 5.8 ps, 2.7%; branch 3 at q = (0, 1/11, 1/7), ×6, 59 cm⁻¹, 5.4 km/s, 0.92 ps, 1.0%; branch 2 at q = (2/11, 0, 0), ×6, 54 cm⁻¹, 3.9 km/s, 2.0 ps, 0.9%; branch 3 at q = (0, 0, 1/7), ×2, 45 cm⁻¹, 6.5 km/s, 1.4 ps, 0.9%; branch 2 at q = (0, 2/11, 1/7), ×6, 58 cm⁻¹, 4.1 km/s, 1.3 ps, 0.7%. The modes nearest Γ also stand for the longer waves that the mesh misses, so their shares, and those of the lowest frequencies, depend on the mesh. The four-phonon rates are sampled at random, so the lifetime and share of a mode that is scattered mostly that way can be far off.", "It would be 33% higher without four-phonon scattering, the same with one isotope of each element, and the same by relaxation times, which treat every collision as resisting the flow. Tunnelling between modes gives 46% of it, or 0.73 W/(m K), which is left out of the shares of the heat above. Our own correction for the longest sound waves, which phono3py's mesh samples poorly, gives 4% of the conductivity. In grains of 100 nm, whose walls scatter every phonon, it is 1.55 W/(m K), or 97% as much. That includes 0.73 W/(m K) of tunnelling, which was calculated again with the walls' scattering added to the modes' widths. Of the heat in those grains, tunnelling aside, half is carried below 169 cm⁻¹ and nine tenths below 437, and the lowest three branches carry 33%. With tunnelling, the conductivity within such a grain is 1.69 W/(m K) along a, 1.69 along b and 1.28 along c. Tunnelling isn't calculated again for the mean values without four-phonon scattering and with one isotope of each element, but is held at 0.73 W/(m K).", "By the fitted force constants, the lowest optical mode at Γ is 72 cm⁻¹, moving the atoms mostly perpendicular to c, with 56% of its kinetic energy on La and 30% on O (21% on O1); and the lowest mode of the waves that double the cell, at A, is 35 cm⁻¹, moving the atoms mostly perpendicular to c, with 71% of its kinetic energy on La and 26% on O (20% on O2). Under 40 cm⁻¹ the fit can be off by tens of cm⁻¹, and can hide a weak instability. A mode can be low because its atoms are heavy, so these shares needn't show which atom is held most loosely.", "At 600 K its phonons are strongly damped. Heat then also shifts their frequencies, which is left out, and can change the value by a third or more.", "A separate calculation of its harmonic spectrum, by frozen waves, found no imaginary mode at its own wavevectors.", "The remaining notes are on the crystal's structure and ground state.", "The magnetic order is undecided, since the lowest states are too close to rank with confidence.", "The gap depends on the order: in r²SCAN+U and on the same k-points, another state, with opposed spins and no net moment, has a gap that is 0.13 eV wider."]}, "run_times": {"this_property": ["Drawing of randomly displaced supercells: 2 s on 4 vCPUs (Intel Xeon).", "r²SCAN+U single point, 110 runs (spin-polarised): from 6 s (60 atoms, 4 k-points) to 28 s (60 atoms, 2×2×2 k-mesh) on 16 vCPUs, summing to 25 min.", "r²SCAN+U single point, 12 runs (36 atoms, spin-polarised): from 24 s (6 k-points) to 43 s (2×2×2 k-mesh) on 4 vCPUs (Intel Xeon), summing to 5.6 min.", "PBEsol+U single point, 2 runs (12 atoms, spin-polarised): 10 s (288 k-points) and 18 s (81 k-points) on 4 vCPUs.", "PBEsol+U relaxation (12 atoms, 81 k-points, spin-polarised, 7 steps): 18 s on 4 vCPUs (AMD EPYC).", "PBEsol+U single point with band energies, 2 runs (12 atoms, 288 k-points, spin-polarised): 9 s (bands at 91 k-points) and 13 s (bands at 67 k-points) on 16 vCPUs (AMD EPYC).", "PBEsol+U single point with band energies (12 atoms, 288 k-points, bands at 15 k-points, spin-polarised): 17 s on 4 vCPUs (AMD EPYC).", "PBEsol+U DFPT permittivity and Born charges with their ground state (12 atoms, 81 k-points, further k-points of its own for the field's response, spin-polarised): 15 s on 16 vCPUs (Intel Xeon).", "phono3py and FourPhonon, phonon Boltzmann transport with three-phonon scattering and randomly sampled four-phonon processes, after a fit of force constants to given forces (12 atoms, 847 three-phonon q-points): 4.6 min on 16 vCPUs (AMD EPYC).", "Together these used 8.5 vCPU-hours."]}}